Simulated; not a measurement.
{"formula": "Yb2Co12P7", "space_group": "P-6", "property": "relaxed structure and formation energy", "method": {"name": "r²SCAN", "program": "dft", "known_error": "On magnetic metals in our tests, it missed measured formation enthalpies by 0.08 eV per atom and volumes by 2% on average. Its competing phases and elements may have used any of our builds. Put on one zero, their energies agreed within 0.13 meV per atom in nine of ten, but about one magnetic run in fifty ended in another state."}, "notes": ["A learned potential took the relaxation's first steps, and DFT finished it. No distortion of lower symmetry was looked for, except any that an order of spins or orbitals brings, so the crystal may be unstable against one.", "The values with spin–orbit coupling rest on a further run, with no atom moved and the spins started along c. All the others leave it out.", "The hull is built from a list of measured and predicted phases of these elements, in the same method. Most of those were relaxed by a learned potential and then loosely by DFT, which in a few left the potential's cell as it was.", "In our tests the cohesive energies of 22 transition metals missed by 0.4 eV per atom on average, and a compound carries its elements' errors in proportion.", "The states at the Fermi level are averaged over about 0.1 eV.", "A label such as Yb1 counts that element's sites, in the structure's order.", "The formation energy is relative to fcc Yb, ferromagnetic fcc Co (lower in r²SCAN than its usual form) and black P (measured enthalpies usually start from red P or else from white P, which lies higher).", "Our list of phases has no other structure of this formula, so none was compared.", "r²SCAN binds trivalent Yb too weakly, by about 0.6 eV for each Yb atom beyond its usual error, and divalent YbCl₂ by 0.4, in our tests against measurement. It also puts Yb's filled 4f levels too high, which narrows the gap of a compound of divalent Yb or closes it. r²SCAN puts the magnetic metals Cr, Fe and Co too low in energy beside many of their compounds, so one that has been made can seem unstable, most of all where that element is among its competing phases. In our tests, the formation energies of CoSb, Co₂P, Zr₂Co, HfCo₂, FeGe, FeSi and Cr₃Si lay about 0.1 to 0.2 eV per atom above measured ones, but those of Pt's alloys with Cr or Fe (CrPt₃, FePt, FePt₃ and Fe₃Pt) lay about as far below.", "r²SCAN can give a metal moments that are too large, or that the real one lacks, and can choose the wrong order."], "caution": "Some of these results are doubtful; see the notes after them.", "values": {"formation_energy_eV_per_atom": -0.693, "energy_above_hull_meV_per_atom": 0, "cohesive_energy_eV_per_atom": 4.72, "band_gap_eV": 0.0, "states_at_fermi_level_per_eV_per_atom": 0.46, "unenhanced_sommerfeld_coefficient_mJ_per_K2_per_mol_of_atoms": 1.09, "density_g_per_cm3": 8.57, "volume_Å3_per_atom": 11.72, "magnetic_order": "ferromagnetic", "kind_of_order_is_decided_in_this_method": true, "net_moment_μB_per_formula_unit": 7.55, "formation_energy_with_spin_orbit_eV_per_atom": -0.701, "band_gap_with_spin_orbit_eV": 0.0, "states_at_fermi_level_with_spin_orbit_per_eV_per_atom": 0.76, "dimensions_of_bonding": 3, "is_polar": false, "nearest_neighbours_Å": {"Co–P": 2.12, "Yb–P": 2.77}, "neighbours": {"Yb1": "6 P at 2.81 Å, 12 Co (6 at 2.96, 3 at 3.04 and 3 at 3.15 Å) and 2 Yb at 3.59 Å [YbP₆ trigonal prism; 3 more P at 3.67 Å]", "Yb2": "6 P at 2.77 Å, 9 Co (6 at 2.93 and 3 at 3.04 Å) and 2 Yb at 3.59 Å [YbP₆ trigonal prism; 3 more P at 3.71 Å]", "Co1 and Co3": "4 P at 2.22 to 2.29 Å, 5 Co at 2.45 to 2.75 Å and 3 Yb at 2.93 to 3.15 Å [CoP₄ tetrahedron, angles 104 to 113°]", "Co2": "4 P (1 at 2.12, 1 at 2.18 and 2 at 2.27 Å), 7 Co (1 at 2.45, 2 at 2.54 and 4 at 2.63 Å) and 1 Yb at 3.04 Å [CoP₄ tetrahedron, angles 100 to 114°]", "Co4": "5 P (1 at 2.26, 2 at 2.42 and 2 at 2.57 Å) and 9 Co (5 at 2.63, 2 at 2.75 and 2 at 2.82 Å)", "P1": "9 Co (3 at 2.12 and 6 at 2.42 Å) [PCo₉ tricapped trigonal prism]", "P2": "7 Co (5 at 2.18 to 2.23 and 2 at 2.57 Å) and 2 Yb at 2.77 Å", "P3": "7 Co at 2.24 to 2.29 Å and 2 Yb at 2.81 Å"}, "lowest_mixture_of_other_formulas": [{"formula": "YbCo5P3", "space_group": "Pnma", "share_of_atoms": 0.857, "formation_energy_eV_per_atom": -0.731, "structure_is_from": "the Materials Project"}, {"formula": "Co2P", "space_group": "Fm-3m", "share_of_atoms": 0.143, "formation_energy_eV_per_atom": -0.455, "structure_is_by_analogy": true}], "energy_above_that_mixture_meV_per_atom": -1}, "measured": ["Measured at an unlisted temperature: a = 9.027 Å and c = 3.582 Å (Budnyk, Polish Journal of Chemistry 76, 1553, 2002; COD 1531204). The relaxed volume is 2.6% smaller. In the measured cell, the relaxed fractional coordinates put every atom within 0.17 Å of its measured place.", "The measured magnetic order of its Co atoms is ferromagnetic, with a further, field-induced transition at 5 K (quoted by Jiang et al., arXiv:1510.06532, 2015).", "The measured Curie temperature of its Co atoms is 136 K, by magnetisation and specific heat, on a polycrystal (Hamlin et al., arXiv:1110.6423, 2011).", "A real order can be non-collinear, or repeat over a longer distance than any of the few arrangements that are calculated.", "Measured: volume 12.04 Å³/atom (diffraction)."], "structure": {"cell": {"a": 8.9, "c": 3.588}, "sites": [["Yb", "1a", 0, 0, 0], ["Yb", "1d", "1/3", "2/3", 0.5], ["Co", "3j", 0.0934, 0.3909, 0], ["Co", "3j", 0.3931, 0.2167, 0], ["Co", "3k", 0.0513, 0.7649, 0.5], ["Co", "3k", 0.5459, 0.1225, 0.5], ["P", "1e", "2/3", "1/3", 0], ["P", "3j", 0.0808, 0.6339, 0], ["P", "3k", 0.2612, 0.0432, 0.5]], "relaxed_in": "r²SCAN", "before_relaxation": {"source": "a measured one from the Crystallography Open Database", "space_group": "P-6", "cell": {"a": 9.027, "c": 3.582}, "sites": [["Yb", "1a", 0, 0, 0], ["Yb", "1d", "1/3", "2/3", 0.5], ["Co", "3j", 0.0934, 0.3944, 0], ["Co", "3j", 0.3952, 0.2166, 0], ["Co", "3k", 0.0601, 0.7762, 0.5], ["Co", "3k", 0.531, 0.1014, 0.5], ["P", "1e", "2/3", "1/3", 0], ["P", "3j", 0.0816, 0.6331, 0], ["P", "3k", 0.2609, 0.0379, 0.5]]}}, "notes_on_the_results": {"notes": ["Through its 6 P, each Yb shares faces with 2 Yb, edges with 12 Co, and corners with 18 Co. Through their 4 P, Co1 and Co3 each share edges with 3 Yb and 5 Co, and corners with 2 Yb and 14 Co (Co–P–Co 104 to 145°). Through its 4 P, Co2 shares edges with 1 Yb and 7 Co, and corners with 4 Yb and 12 Co (Co–P–Co 104 to 145°). Through its 5 P, Co4 shares edges with 1 Yb and 11 Co, and corners with 4 Yb and 12 Co (Co–P–Co 109 to 141°).", "The Co₂P in the mixture lies 50 meV per atom below a measured form, which is in space group Pnma (COD 9009202).", "Spin–orbit coupling's change in the states at the Fermi level is so large that it may come from a sharp peak in the density of states, and is then unreliable."]}, "run_times": {"relaxation_and_ground_state": ["r²SCAN single point, with its SCF unconverged (21 atoms, 63 k-points, spin-polarised): 8.5 min on 4 vCPUs (Intel Xeon).", "r²SCAN single point (21 atoms, 63 k-points, spin-polarised): 4.2 min on 16 vCPUs (AMD EPYC).", "r²SCAN relaxation, 2 runs (spin-polarised): 95 s (21 atoms, 275 k-points, 9 steps) and 8.3 min (42 atoms, 252 k-points, 5 steps) on 16 vCPUs (AMD EPYC).", "r²SCAN single point, 17 runs: from 7 s (21 atoms, 275 k-points, light settings) to 5.1 min (42 atoms, 216 k-points, spin-polarised, light settings) on 16 vCPUs, summing to 24 min.", "r²SCAN single point with band energies (21 atoms, 504 k-points, bands at 132 k-points, spin-polarised): 88 s on 16 vCPUs (AMD EPYC).", "r²SCAN single point with density of states (21 atoms, 128 k-points, 1,024-point k-mesh for the density of states, spin-polarised): 44 s on 16 vCPUs (AMD EPYC).", "r²SCAN+SOC single point with density of states (21 atoms, 128 k-points, 1,024-point k-mesh for the density of states): 2.9 min on 16 vCPUs (AMD EPYC).", "Together these used 12 vCPU-hours."]}}